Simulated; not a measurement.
{"formula": "Sr2Au2Al", "space_group": "C2/m", "property": "plasma frequency and Fermi velocity", "method": {"name": "r²SCAN", "program": "The DFT code and BoltzTraP2 26.3.1", "known_error": "In our tests on 28 metals, its plasma frequencies missed the measured ones by 13% in the median and were mostly too high, most of all in the magnets Fe and FeSn, at 1.7 and 2.6 times the measured."}, "notes": ["BoltzTraP2 interpolated the bands from 1713 irreducible k-points. The sums over the Fermi surface are at 300 K, without spin–orbit coupling. The plasma frequency is Drude's, unscreened. All electrons are taken to have one mean free path λ, which isn't calculated. Correlations that make electrons heavier are left out."], "structure": {"cell": {"a": 11.918, "b": 4.513, "c": 11.349, "beta": 118.97}, "sites": [["Sr", "4i", 0.0041, 0, 0.1667], ["Sr", "4i", 0.1855, 0, 0.61], ["Au", "4i", 0.3426, 0, 0.9327], ["Au", "4i", 0.4984, 0, 0.6294], ["Al", "4i", 0.2783, 0, 0.1279]], "relaxed_in": "r²SCAN", "starting_structure": "a calculated one from the Alexandria database"}, "values": {"plasma_frequency_eV": 2.93, "rms_fermi_velocity_1e5_m_per_s": 3.61, "resistivity_times_mean_free_path_1e-16_ohm_m2": 23.5, "lowest_plasma_frequency_eV": 2.16, "highest_plasma_frequency_eV": 3.52, "resistivity_times_mean_free_path_along_best_axis_1e-16_ohm_m2": 17.5, "resistivity_times_mean_free_path_along_worst_axis_1e-16_ohm_m2": 37.9}, "ground_state": {"method": "r²SCAN", "program": "dft", "energy_above_hull_meV_per_atom": 36, "magnetic_order": "none"}, "notes_on_the_results": {"notes": ["The plasma frequency is 3.52 eV along b, 2.94 at 17° from the normal to the ab plane and 2.16 at 17° from a, with a root mean square of 2.93. On their own k-mesh, these sums have 0.67 states per eV and atom at the Fermi level.", "The resistivity times λ is 17.5 × 10⁻¹⁶ Ω m² along b, 22.8 at 12° from [101] and 37.9 at 9° from [10−1], with a harmonic mean of 23.5."]}, "run_times": {"this_property": ["r²SCAN single point with band energies, 8 runs (10 atoms, 200 k-points): from 14 s (bands at 88 k-points) to 61 s (bands at 320 k-points) on 16 vCPUs (Intel Xeon), summing to 4.0 min.", "BoltzTraP2, band interpolation and Boltzmann transport, 4 runs (10 atoms, 7 bands): from 3 s (88 irreducible k-points) to 11 s (1,713 irreducible k-points) on 4 vCPUs (AMD EPYC), summing to 22 s.", "Together these used 65 vCPU-minutes."]}}